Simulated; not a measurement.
{"formula": "KNa2PuI6", "space_group": "R3", "property": "relaxed structure and formation energy", "method": {"name": "r²SCAN+U (U = 1 eV on Pu)", "program": "dft", "known_error": "On 18 oxides and halides of Np and Pu in our tests, each left out of the fit of its elements' energies, it missed measured formation enthalpies by 0.04 eV per atom on average, but, partly against estimated enthalpies, it put some halides 0.05 to 0.27 too low."}, "notes": ["A learned potential took the relaxation's first steps, and DFT finished it. No distortion of lower symmetry was looked for, except any that an order of spins or orbitals brings, so the crystal may be unstable against one.", "The values with spin–orbit coupling rest on a further run, with no atom moved and the spins started along c. All the others leave it out.", "The hull is built from a list of measured and predicted phases of these elements, in the same method. Most of those were relaxed by a learned potential and then loosely by DFT, which in a few left the potential's cell as it was.", "The energies of the metals with a U, and of O₂, F₂ and Cl₂, each have a shift that is fitted to measured formation enthalpies.", "The density takes Pu's mass number as 244.", "A label such as Na1 counts that element's sites, in the structure's order.", "The formation energy is relative to bcc K, bcc Na, Pu's fitted energy and solid I₂.", "Our list of phases has no other structure of this formula, so none was compared.", "The moments on plutonium are the spins alone, without the orbital moment, which opposes the spin and is usually as large or larger. The real moments on plutonium, and their order, may be quite different, or they may vanish. With five 5f electrons plutonium's real moment is about 1 μB at most, and with six it is zero, so a larger spin here doesn't mean a larger real moment.", "Plutonium has no stable isotope, so this crystal is radioactive.", "The formation energy isn't corrected for spin–orbit coupling.", "In our tests on NpO₂ and PuO₂, the gap in r²SCAN+U was 0.9 to 1.4 eV too narrow (against the measured gaps in McCleskey et al., J. Appl. Phys. 113, 013515, 2013).", "r²SCAN+U can choose the wrong magnetic order, or give one to a crystal that really has none."], "caution": "Some of these results are doubtful; see the notes after them.", "values": {"formation_energy_eV_per_atom": -1.518, "energy_above_hull_meV_per_atom": 19, "band_gap_eV": 1.77, "gap_is_direct": false, "least_direct_gap_eV": 1.82, "density_g_per_cm3": 4.23, "volume_Å3_per_atom": 42.83, "magnetic_order": "ferromagnetic", "kind_of_order_is_decided_in_this_method": false, "net_moment_μB_per_formula_unit": 5.0, "band_gap_with_spin_orbit_eV": 1.67, "dimensions_of_bonding": 3, "is_polar": true, "nearest_neighbours_Å": {"Pu–I": 3.13, "Na–I": 3.18, "K–I": 3.44}, "neighbours": {"K": "6 I (3 at 3.44 and 3 at 3.58 Å) [KI₆ octahedron, angles 81 to 103°]", "Na1": "6 I (3 at 3.18 and 3 at 3.28 Å) [NaI₆ octahedron, angles 83 to 95°]", "Na2": "6 I (3 at 3.22 and 3 at 3.31 Å) [NaI₆ octahedron, angles 79 to 97°]", "Pu": "6 I at 3.13 Å [PuI₆ octahedron, angles 85 to 95°]", "I1": "1 Pu at 3.13 Å, 2 Na at 3.22 and 3.28 Å and 1 K at 3.58 Å", "I2": "1 Pu at 3.13 Å, 2 Na at 3.18 and 3.31 Å and 1 K at 3.44 Å"}, "lowest_mixture_of_other_formulas": [{"formula": "NaI", "space_group": "Fm-3m", "share_of_atoms": 0.4, "formation_energy_eV_per_atom": -1.484, "structure_is_from": "the Materials Project"}, {"formula": "K2PuI5", "space_group": "Pnma", "share_of_atoms": 0.4, "formation_energy_eV_per_atom": -1.615, "structure_is_by_analogy": true}, {"formula": "PuI3", "space_group": "R-3", "share_of_atoms": 0.2, "formation_energy_eV_per_atom": -1.49, "structure_is_from": "Alexandria"}], "energy_above_that_mixture_meV_per_atom": 19}, "structure": {"cell": {"a": 8.129, "c": 22.453}, "sites": [["K", "3a", 0, 0, 0], ["Na", "3a", 0, 0, 0.189], ["Na", "3a", 0, 0, 0.7002], ["Pu", "3a", 0, 0, 0.5126], ["I", "9b", 0.0117, 0.3362, 0.1052], ["I", "9b", 0.0556, 0.7051, 0.2668]], "relaxed_in": "r²SCAN+U (U = 1 eV on Pu)", "before_relaxation": {"source": "a calculated one from the Alexandria database", "space_group": "R3", "cell": {"a": 8.172, "c": 22.775}, "sites": [["K", "3a", 0, 0, 0], ["Na", "3a", 0, 0, 0.1896], ["Na", "3a", 0, 0, 0.7015], ["Pu", "3a", 0, 0, 0.5136], ["I", "9b", 0.0168, 0.3402, 0.106], ["I", "9b", 0.06, 0.7061, 0.2672]]}}, "notes_on_the_results": {"notes": ["Through its 6 I, Na1 shares edges with 3 Pu, and corners with 6 Na (Na–I–Na 128 to 144°). Through its 6 I, Na2 shares a face with 1 Pu, and corners with 6 Na (Na–I–Na 128 to 144°) and 3 Pu. Through its 6 I, Pu shares a face with 1 Na, edges with 3 Na, and corners with 3 Na. That count leaves out K.", "The magnetic order is undecided, since the lowest states are too close to rank with confidence. The spins lie 8.1 Å or more apart and hardly couple, so they would be paramagnetic at all but the lowest temperatures.", "The gap depends on the order: in r²SCAN+U and on the same k-points, another state, with opposed spins and no net moment, has a gap that is 0.08 eV wider.", "An order of the f orbitals shifts atoms by up to 0.02 Å, which is averaged out in the structure that is given.", "Occupations of the f shells' natural orbitals, out of 1 for each spin, with U = 1 eV on Pu: Pu, majority 1.00 × 4, 0.99, 0.08 × 2 and minority 0.04 × 2, 0.03, 0.01 × 3, 0.00. These 5f orbitals are found without spin–orbit coupling, which would mix them, so the real states are combinations of them.", "The electrons with a U may settle in several states, and this is the lowest that a search found in this cell. The orbitals with a U have less symmetry than the starting structure, and the atoms were free to follow.", "The band gap is indirect, from Γ to the zone-boundary point k = (0, 0.5, 1). Both edges of the gap belong to the majority spin. The least direct gap within one spin lies at Γ. Here k is in the reciprocal axes of the conventional cell."]}, "run_times": {"relaxation_and_ground_state": ["The learned potential PET-OMat, first guess at the structure, which DFT may not use (10 atoms): 7 s on 4 vCPUs (Intel Xeon).", "r²SCAN+U single point, 7 runs (10 atoms, spin-polarised): from 36 s (3×3×3 k-mesh, light settings) to 15 min (3×3×3 k-mesh) on 4 vCPUs, summing to 23 min.", "r²SCAN+U single point, 14 runs (spin-polarised, light settings): from 17 s (10 atoms, 36 k-points) to 70 s (20 atoms, 18 k-points) on 16 vCPUs, summing to 8.5 min.", "r²SCAN+U search for the lowest filling of the orbitals, 3 runs (10 atoms, spin-polarised, light settings): from 18 s (8 k-points) to 3.8 min (9 k-points) on 4 vCPUs, summing to 5.2 min.", "r²SCAN+U relaxation, 6 runs (spin-polarised): from 2.0 min (10 atoms, 3×3×3 k-mesh, 6 steps) to 8.9 min (10 atoms, 120 k-points, 2 steps) on 16 vCPUs, summing to 31 min.", "r²SCAN+U single point with band energies, 3 runs (10 atoms, spin-polarised): from 59 s (3×3×3 k-mesh, bands at 16 k-points) to 4.0 min (120 k-points, bands at 120 k-points) on 16 vCPUs (Intel Xeon), summing to 7.9 min.", "r²SCAN+U+SOC single point with band energies (10 atoms, 3×3×3 k-mesh, bands at 16 k-points): 6.3 min on 16 vCPUs (Intel Xeon).", "Together these used 16 vCPU-hours."]}}